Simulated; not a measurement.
{"formula": "Na3WO4Cl", "space_group": "P4/nmm", "property": "relaxed structure and ground state", "method": {"name": "r²SCANh", "program": "dft", "in_general": "The crystal is relaxed with density functional theory in a plane-wave PAW code, using r²SCANh, a hybrid of r²SCAN with a tenth of exact exchange, with spin. DFT starts from a learned potential's guess (PET-MAD or PET-OMat) where that lies near the starting structure, and from the starting structure too where the guess goes far. A few collinear magnetic orders are tried wherever a moment survives, and the relaxation keeps the starting symmetry unless such an order lowers it. All this is at 0 K, for perfectly ordered crystals, without zero-point energy, spin–orbit coupling, a Hubbard U or long-range dispersion forces. Here r²SCAN relaxes each crystal first and searches its magnetic orders. r²SCANh then relaxes it again on a coarser k-mesh, and its energy is corrected to the usual mesh by the change that r²SCAN shows between the two. That leaves an error of about 2 meV per atom in an insulator, and up to 20 in a metal. Where both functionals give a crystal no moments and a gap of over 0.15 eV, and r²SCAN shows that the coarser mesh displaces its structure, that is corrected in the same way."}, "structure": {"origin_choice": 2, "cell": {"a": 7.452, "c": 5.303}, "sites": [["Na", "2c", 0.25, 0.25, 0.3532], ["Na", "4d", 0, 0, 0], ["W", "2b", 0.75, 0.25, 0.5], ["O", "8i", 0.25, 0.5595, 0.2986], ["Cl", "2c", 0.25, 0.25, 0.8384]], "relaxed_in": "r²SCANh", "starting_structure": "a measured one from the Crystallography Open Database", "before_relaxation": {"space_group": "P4/nmm", "origin_choice": 2, "cell": {"a": 7.518, "c": 5.36}, "sites": [["Na", "2c", 0.25, 0.25, 0.3603], ["Na", "4d", 0, 0, 0], ["W", "2b", 0.75, 0.25, 0.5], ["O", "8i", 0.25, 0.5611, 0.3019], ["Cl", "2c", 0.25, 0.25, 0.8435]]}}, "values": {"volume_Å3_per_atom": 16.36, "density_g_per_cm3": 3.97, "formation_energy_eV_per_atom": -2.268, "band_gap_eV": 6.16, "least_direct_gap_eV": 6.18, "magnetic_order": "none"}, "measured": ["Measured at an unlisted temperature: a = 7.518 Å and c = 5.360 Å (Han et al., Journal of Solid State Chemistry, 2016; COD 1561544). The relaxed volume is 2.8% smaller. In the measured cell, the relaxed fractional coordinates put every atom within 0.04 Å of its measured place."], "notes_on_the_results": {"notes": ["Relaxed Na₃WO₄Cl: space group P4/nmm, 18 atoms in the primitive cell, 16.36 Å³ per atom, 3.97 g/cm³", "Neighbours: Na1 has 4 O at 2.32 Å and 2 Cl at 2.57 and 2.73 Å [NaO₄Cl₂ octahedron, angles 83 to 97°]. Na2 has 4 O at 2.48 Å and 2 Cl at 2.77 Å [NaO₄Cl₂ octahedron, angles 79 to 101°]. W has 4 O at 1.78 Å [WO₄ tetrahedron]. O has 1 W at 1.78 Å and 3 Na (1 at 2.32 and 2 at 2.48 Å). Cl has 6 Na (1 at 2.57, 1 at 2.73 and 4 at 2.77 Å). The shortest Na–Na distance is 3.23 Å and Na–W 3.74 Å.", "Formation energy: −2.268 eV per atom, from bcc Na (space group Im-3m), bcc W (space group Im-3m), O₂ molecules and Cl₂ molecules.", "Magnetism: no moments.", "r²SCAN had relaxed the crystal to 16.44 Å³ per atom.", "Band gap (r²SCANh): 6.16 eV, indirect, from R to Γ. The least direct gap is 6.18 eV, at Γ. On this structure r²SCAN's gap is 5.33 eV, from Z to Γ, and its least direct gap is 5.35 eV."]}, "run_times": {"this_calculation": ["r²SCAN single point, 4 runs (18 atoms): from 8 s (3×3×3 k-mesh) to 19 s (175 k-points) on 4 vCPUs, summing to 46 s.", "r²SCAN relaxation (18 atoms, 45 k-points, 4 steps): 8 s on 4 vCPUs (AMD EPYC).", "r²SCANh relaxation (18 atoms, 3×3×3 k-mesh, 5 steps): 79 s on 16 vCPUs (Intel Xeon).", "r²SCAN single point with band energies (18 atoms, 45 k-points, bands at 44 k-points): 10 s on 16 vCPUs (Intel Xeon).", "r²SCAN single point with band energies (18 atoms, 45 k-points, bands at 23 k-points): 10 s on 4 vCPUs (AMD EPYC).", "r²SCANh single point with band energies (18 atoms, 16 k-points, bands at 1 k-point): 17 s on 16 vCPUs (Intel Xeon).", "Together these used 33 vCPU-minutes."]}}